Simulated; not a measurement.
{"formula": "Dy2O3", "space_group": "Ia-3", "property": "relaxed structure and formation energy", "method": {"name": "r²SCAN", "program": "our DFT code", "known_error": "On compounds of trivalent lanthanides with 4f in the core in our tests, it missed measured volumes by 1.5% and five formation enthalpies by 0.1 eV per atom on average. Its competing phases and elements may have used one too. Put on one zero, their energies agreed within 0.13 meV per atom in nine of ten, but about one magnetic run in fifty ended in another state."}, "notes": ["A learned potential took the relaxation's first steps, and DFT finished it. No distortion of lower symmetry was looked for, except any that an order of spins or orbitals brings, so the crystal may be unstable against one.", "The hull is built from a list of measured and predicted phases of these elements, in the same method. Most of those were relaxed by a learned potential and then loosely by DFT, which in a few left the potential's cell as it was.", "A label such as Dy1 counts that element's sites, in the structure's order.", "Dy is calculated as trivalent, with its 4f electrons held in the core, so their moment and levels are left out. Its PAW file is pslibrary's, regenerated with an added f projector that was set by agreement with VASP.", "The gap in r²SCAN is usually too narrow, but the 4f levels that are left out, above all Pr's and Tb's, can really lie inside a wide gap, and make the real one narrower still."], "structure": {"cell": {"a": 10.598}, "sites": [["Dy", "8a", 0, 0, 0], ["Dy", "24d", 0.2825, 0, 0.25], ["O", "48e", 0.0986, 0.141, 0.6295]], "relaxed_in": "r²SCAN", "before_relaxation": {"source": "a calculated one from the Materials Project", "space_group": "Ia-3", "cell": {"a": 10.594}, "sites": [["Dy", "8a", 0, 0, 0], ["Dy", "24d", 0.2823, 0, 0.25], ["O", "48e", 0.0985, 0.1412, 0.6294]]}}, "values": {"formation_energy_eV_per_atom": -3.903, "energy_above_hull_meV_per_atom": 0, "band_gap_eV": 4.5, "gap_is_direct": false, "least_direct_gap_eV": 4.52, "density_g_per_cm3": 8.33, "volume_Å3_per_atom": 14.88, "magnetic_order_without_4f_moments": "none", "dimensions_of_bonding": 3, "is_polar": false, "nearest_neighbours_Å": {"Dy–O": 2.25}, "neighbours": {"Dy1": "6 O at 2.28 Å [DyO₆ octahedron, angles 80 to 100°]", "Dy2": "6 O (2 at 2.25, 2 at 2.26 and 2 at 2.33 Å)", "O": "4 Dy at 2.25 to 2.33 Å"}, "shortest_distances_of_other_pairs_Å": {"Dy–Dy": 3.51}, "lowest_mixture_of_other_formulas": [{"formula": "Dy7O12", "space_group": "R-3", "share_of_atoms": 0.95, "formation_energy_eV_per_atom": -3.464, "structure_is_by_analogy": true}, {"formula": "Dy", "share_of_atoms": 0.05}], "energy_above_that_mixture_meV_per_atom": -612}, "measured": ["The measured enthalpy of formation is −3.863 eV per atom, at 298 K, by combustion and solution calorimetry, taken here to be of the form with space group Ia-3 (assessed by Konings et al., Journal of Physical and Chemical Reference Data, 2014).", "The measured band gap is 4.9 eV, at an unstated temperature, by optical measurements, taken here to be of the form with space group Ia-3 (quoted by Gillen et al., arXiv:1208.0503, 2012). The calculation holds the 4f electrons of Dy in the core, and so leaves out their levels, which may set a measured gap.", "The measured magnetic order is antiferromagnetic (quoted by Flood, NASA Technical Memorandum X-71698, 1975). The calculation holds the 4f electrons of Dy in the core, and so leaves out their moments.", "The measured bulk modulus is 150.6 GPa, extrapolated to zero porosity, at room temperature, by sonic resonance, on polycrystals (quoted by Munro, NISTIR 6853, 2002).", "The measured isotropic Young's modulus is 169.1 GPa, extrapolated to zero porosity, at room temperature, by sonic resonance, on polycrystals (quoted by Munro, NISTIR 6853, 2002). In a magnet, the spins and their domains can soften a measured modulus.", "The measured heat capacity is 23.26 J/(K·mol of atoms), at 298 K (quoted by the CRC Handbook of Chemistry and Physics, 2000).", "The measured standard entropy is 29.96 J/(K·mol of atoms), at 298 K, from low-temperature heat capacities (quoted by Zhang, thesis, 2016).", "The measured mean linear thermal expansion is 8.13 × 10⁻⁶/K, from 298 to 1,273 K, by interferometry, on a high-purity sample (Wilfong et al., Bureau of Mines Report of Investigations 6180, 1962).", "The measured highest Raman-active phonon that isn't an LO mode is 589 cm⁻¹, by Raman scattering (quoted by Abrashev et al., Journal of Applied Physics, 2014).", "The measured refractive index is 1.976, for light of 589.3 nm, by a small-prism technique, on a single-crystal fibre (Medenbach et al., Journal of Optics A: Pure and Applied Optics, 2001).", "A measured enthalpy of formation is usually for about 298 K, and from the elements in their standard states. It includes zero-point motion and the heat that the compound and its elements take up from 0 K, which a calculated formation energy leaves out.", "A measured gap includes the effects of vibrations and of spin–orbit coupling, which usually narrow it, and an optical one is lower again by the exciton's binding. Where the gap is indirect, a value that isn't said to be direct or indirect may be the lowest direct gap.", "A real order can be non-collinear, or repeat over a longer distance than any of the few arrangements that are calculated.", "Measured: band gap 5.0 eV.", "Measured: band gap 4.9 eV (optical edge).", "Measured: band gap 4.9 eV.", "Measured: density 8.16 g/cm³.", "Measured: density 8120 kg/m³ (cubic).", "Measured: formation enthalpy -445.8 kcal/mol, or -3.866 eV/atom (298 K, combustion calorimetry).", "Measured: formation enthalpy -1863.1 kJ/mol (298 K).", "Measured: formation enthalpy -1866 kJ/mol, or -3.868 eV/atom (α cubic).", "Measured: volume 15.01 Å³/atom (diffraction)."], "notes_on_the_results": {"notes": ["The formation energy is relative to hcp Dy (with weak ferromagnetic 5d moments in r²SCAN; another order or stacking of that metal may lie slightly lower) and O₂ molecules.", "Only estimates put some other structures of this formula higher, so one may still be lower. They rest partly on a stored DFT result in VASP's r²SCAN+rVV10, shifted by a fit to the scale of our DFT code's r²SCAN, and partly on a structure that a learned potential relaxed, and DFT didn't. The nearest are in space groups C2/m and P-3m1, and are estimated to lie about 25 and 40 meV per atom higher.", "The relaxed crystal is itself among the listed phases, one from the Materials Project, and the Materials Project or the COD lists a sample in its space group.", "Formation energies here have false steps from one lanthanide to the next. In our tests against measurement, and relative to La₂O₃, the sesquioxides in plain r²SCAN are bound too weakly by 0.4 eV for each Pr, 0.25 for Nd and 0.1 for Sm, and too strongly for Tb to Tm. The steps are smaller in alloys. The energy above the hull mostly cancels these steps. These calculations overstate the lanthanides' contraction. In our r²SCAN tests against measured cells, insulators' volumes were typically 2% too large with Pr or Nd and 1 to 2% too small with Dy to Tm, against 0.5% too large with Y, La or Lu.", "No moments survive from a start with parallel spins.", "The band gap is indirect, from a point near k = (0.5, 0, 0) to Γ. At their nearest, the two edges' k-points lie 0.30 Å⁻¹ apart. The least direct gap lies at Γ. Here k is in the reciprocal axes of the conventional cell."]}, "run_times": {"relaxation_and_ground_state": ["The learned potential PET-OMat, first guess at the structure, which DFT may not use (40 atoms): 11 s on 4 vCPUs (AMD EPYC).", "Our DFT code, r²SCAN single point, 2 runs (40 atoms): 8 s (4×4×4 k-mesh) and 10 s (3×3×3 k-mesh, spin-polarised) on 16 vCPUs (AMD EPYC).", "Our DFT code, r²SCAN relaxation (40 atoms, 3×3×3 k-mesh, 6 steps): 11 s on 16 vCPUs (AMD EPYC).", "Our DFT code, r²SCAN single point with band energies, 2 runs (40 atoms, 3×3×3 k-mesh): 9 s (bands at 12 k-points) and 11 s (bands at 26 k-points) on 16 vCPUs (AMD EPYC).", "Together these used 14 vCPU-minutes."]}}